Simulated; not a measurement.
{"formula": "BaMoF7", "space_group": "P2_1/m", "property": "magnetic ordering temperature, exchange couplings and magnons", "method": {"name": "r²SCAN+U (U = 2.7 eV on Mo) fit to collinear orders' energies, with a classical Monte Carlo", "program": "The DFT code and UppASD 6.0.2", "known_error": "On oxides and fluorides with a U it was mostly too low, and came within a quarter of the measured ordering temperature for 7 of 9 in our first test but only 1 of 11 in a second, where it gave 0.1 to 2 times the measured one, and it was far too high for a ferromagnetic iodide."}, "notes": ["These values belong to the calculated collinear order, which may well not be the real one, and another order would have others.", "The couplings are from the energies of collinear orders, with the relaxed crystal held. 17 runs were made, in cells of up to 36 atoms. The k-meshes have 24 to 45 points.", "The Curie–Weiss temperature is much rougher than an ordering temperature, and can have the wrong sign where couplings compete.", "A coupling's neighbours are the number of such pairs that an atom of its first site has, on average.", "With the same couplings, quantum spins S would have mean-field and Curie–Weiss temperatures (S + 1)/S times as large as these classical ones.", "With a U the couplings and magnons may still be too strong. Classical spins order too low, which can hide that in the temperature.", "The remaining notes are on the crystal's structure and ground state.", "The gap in r²SCAN+U may be too narrow, but a U on Mo or W can also open a gap in a crystal that is really a metal.", "r²SCAN+U can choose the wrong magnetic order, or give one to a crystal that really has none.", "A U can give moments to a compound with one d electron that really has none, as it does the metal SrVO₃, and VO₂, whose ions really pair."], "caution": "The crystal's structure or ground state is in some doubt; see the notes after the results.", "structure": {"cell": {"a": 5.006, "b": 7.483, "c": 6.909, "beta": 94.16}, "sites": [["Ba", "2e", 0.0351, 0.25, 0.3015], ["Mo", "2e", 0.4556, 0.25, 0.776], ["F", "2e", 0.1513, 0.25, 0.9329], ["F", "2e", 0.5789, 0.25, 0.5125], ["F", "2e", 0.6144, 0.25, 0.0428], ["F", "4f", 0.1984, 0.0802, 0.6439], ["F", "4f", 0.3272, 0.5408, 0.2062]], "relaxed_in": "r²SCAN+U (U = 2.7 eV on Mo)", "starting_structure": "a guess, made by putting other elements into another crystal's structure, and relaxing or resizing it with learned potentials"}, "values": {"curie_temperature_K": 0.91, "mean_field_temperature_K": 1.4, "curie_weiss_temperature_K": 1.4, "model_keeps_the_order": true, "magnon_bandwidth_meV": 1.4, "spin_wave_stiffness_meV_Å2": 2.5, "exchange_stiffness_pJ_per_m": 0.01, "mean_spins_with_what_they_induce_μB": {"Mo": 1.0}, "chief_couplings": [{"pair": "Mo–Mo", "distance_Å": 4.86, "neighbours": 2, "J_meV": 0.09}, {"pair": "Mo–Mo", "distance_Å": 5.01, "neighbours": 2, "J_meV": 0.01}, {"pair": "Mo–Mo", "distance_Å": 5.38, "neighbours": 2, "J_meV": 0.07}, {"pair": "Mo–Mo", "distance_Å": 6.84, "neighbours": 2, "J_meV": 0.0}]}, "ground_state": {"method": "r²SCAN+U", "program": "dft", "energy_above_hull_meV_per_atom": 0, "magnetic_order": "ferromagnetic", "kind_of_order_is_decided_in_this_method": false}, "notes_on_the_results": {"notes": ["They are fitted to E = −Σ J e·e over pairs of unit vectors, so a positive J favours parallel spins. There are 7 couplings, out to 7.5 Å, which take in those of longer bonds. Of the couplings, 3 are too small to tell from none, and taken as none. The fit has no separate term for one bond within that reach. The fit misses the energies by 0.00 meV per spin, where those energies span 0.35 meV per spin.", "All of one atom's couplings add up to: Mo +0.36 meV.", "In the model this order is stable against every small turn, so no spiral, canting or other order lies lower.", "The magnons are from linear spin-wave theory without anisotropy. Their stiffness is the geometric mean of three principal values that run from 0.78 to 4.7 meV Å².", "The remaining notes are on the crystal's structure and ground state.", "Learned potentials relaxed some other structures of this formula and put them higher, and DFT didn't calculate them, so one may still be lower.", "The magnetic order is undecided, since the lowest states are too close to rank with confidence.", "The gap depends on the order: in r²SCAN+U and on the same k-points, another state, with opposed spins and no net moment, has a gap that is 0.06 eV wider."]}, "run_times": {"this_property": ["r²SCAN+U single point, 2 runs (18 atoms, 45 k-points, spin-polarised): 22 to 36 s each on 4 vCPUs (AMD EPYC).", "r²SCAN+U single point, 15 runs (36 atoms, spin-polarised): from 11 s to 22 s (both of those: 3×3×3 k-mesh) on 16 vCPUs (AMD EPYC), summing to 4.0 min.", "UppASD, classical Heisenberg Monte Carlo temperature scan with the model's ground state and spin waves (2 spins and 8 couplings per cell, supercells of some thousands of spins): 20 s on 16 vCPUs (AMD EPYC).", "Together these used 73 vCPU-minutes."]}}